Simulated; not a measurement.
{"subject": "Segregation of Ru in place of Al to the coincidence interface of NiAl(110) with Si-terminated 3C-SiC(111)", "series": ["Guests in place of Al at the coincidence interface of NiAl(110) with Si-terminated 3C-SiC(111), in which the guest changes", "Ru in place of Al at the interfaces of NiAl (CsCl type), in which the other material or the faces that meet changes"], "method": "Plane-wave PAW r²SCAN, at a cutoff of 480 eV, with no spin–orbit coupling, zero-point energy or entropy. The periodic cell has 232 sites and one guest for every 1.16 nm² of the interface, 8.1 Å from its images. Its size is fixed, and its second interface, whose atoms are held, is 12.2 Å away across the NiAl. The learned potential PET-MAD proposed forms at the interface from 82 starts. r²SCAN relaxed 10 of those forms, mostly the likeliest to be lowest. The perfect crystal, in a cell of 128 sites, was searched likewise. Throughout, the perfect crystal included, the guest replaces one Al atom. It may prefer another sort of site, which isn't compared here. A guest beside a vacancy wasn't tried, and a large one may lie lower there. Nor was it tried on the sites of the SiC or inside that, where it may lie lower. Relaxations ran to 0.015 eV/Å, looser than the program's default, on 3 k-points with a Gaussian smearing of 0.25 eV. Each energy is a single point on 22 k-points, at a smearing of 0.15 eV, with a search for lower electronic states, extrapolated to no smearing. In those the program solves a few k-points and interpolates to the rest, which isn't its default, and the search's trials take a coarser mesh. The other cells' meshes are about as dense. The other methods are such single points on r²SCAN's lowest structures, scaled to their own volume of NiAl: PBEsol (390 eV, lengths × 0.9993) and RPBE (390 eV, lengths × 1.0186). Neighbours are an element's atoms up to 1.25 times as far as its nearest. A segregation energy is a form's energy less that of the guest's lowest form in the perfect crystal, so a negative one means that the interface binds it. Whether the guest would dissolve or precipitate isn't tested.", "known_errors": "In our tests on 6 cases at interfaces, twice the area moved the lowest segregation energy by 0.04 eV on average (8% of the mean size, and at most 0.11 eV), and the change in the work of separation by 0.07 eV on average (8% of the mean size, and at most 0.18 eV). Harder searches on other potentials found a form over 0.05 eV lower, in the bulk or at the interface, in none of 20 random cases, and on the faces in 4 of 20. None of those tests had a compound wire or SiO2. ", "lab_check": "Too few measurements could be compared to pass or fail our segregation energies at interfaces. Against the only one, a loosely measured enthalpy at Al's interface with Al₂O₃, r²SCAN bound the guest too weakly, by 57% of the measured size.", "clean_interface": {"method": "r²SCAN", "surface_cells_of_wire_and_partner": [10, 14], "angle_between_their_shortest_lattice_vectors_deg": 10.9, "wire_strain_percent": 0, "partner_principal_strains_percent": [1.4, -0.6], "wire_thickness_A": 12.2, "partner_thickness_A": 10.4, "wire_atoms_in_a_full_layer": 20, "wire_atoms_added_at_the_interface": 0, "wires_outer_layers": [{"atoms": 20, "spacing_from_the_partners_first_layer_A": 2.3}], "pairs_across_the_interface": {"Al-C": {"shortest_A": 3.08}, "Al-Si": {"shortest_A": 2.46, "within_2.78_A": {"pairs_per_nm2": 5.2, "mean_A": 2.58}}, "Ni-C": {"shortest_A": 2.21, "within_2.4_A": {"pairs_per_nm2": 0.9, "mean_A": 2.21}}, "Ni-Si": {"shortest_A": 2.33, "within_2.82_A": {"pairs_per_nm2": 11.2, "mean_A": 2.45}}}, "work_of_separation_J_m2": 3.04, "work_of_adhesion_against_a_perfect_face_J_m2": 3.04, "work_of_parting_one_layer_within_the_wire_J_m2": 3.46, "found_by": "learned potentials' searches over translations and the number of the wire's formula units, with the lowest forms relaxed in r²SCAN. The orientation and termination were chosen, and the interface was kept sharp."}, "in_the_perfect_crystal": [{"form": "in place of Al", "r²SCAN": {"site_without_the_guest": {"neighbours": "8 Ni at a mean 2.48 Å and 6 Al at a mean 2.86 Å", "Voronoi_volume_A3": 11.7}, "guest_to_neighbours_A": {"Ni": [2.56, 2.56, 2.56, 2.56, 2.56, 2.56, 2.56, 2.56], "Al": [2.78, 2.78, 2.78, 2.79, 2.79, 2.79]}, "guest_Voronoi_volume_A3": 12.3, "largest_move_of_the_host_A": 0.08, "guest_Bader_charge_e": -0.86, "guest_Hirshfeld_moment_muB": 0.0}, "PBEsol": {"guest_Hirshfeld_moment_muB": 0.0}, "RPBE": {"guest_Hirshfeld_moment_muB": 0.0}}], "at_the_interface": [{"form": "in place of Al, 0.7 Å from the plane", "such_places_per_nm2": 0.86, "r²SCAN": {"site_without_the_guest": {"neighbours": "6 Ni at a mean 2.48 Å, 3 Si at a mean 3.06 Å, 4 Al at a mean 2.82 Å and 1 C at a mean 3.10 Å", "Voronoi_volume_A3": 13.0}, "guest_off_that_site_A": 0.68, "guest_to_neighbours_A": {"Si": [2.37, 2.58, 2.84], "C": [2.41], "Ni": [2.48, 2.74, 2.77, 2.78, 2.79, 2.99], "Al": [2.63, 2.83, 3.02, 3.26]}, "guest_Voronoi_volume_A3": 13.7, "largest_move_of_the_host_A": 0.71, "guest_Bader_charge_e": -0.69, "guest_Hirshfeld_moment_muB": 0.0, "segregation_energy_eV": -0.82}, "PBEsol": {"guest_Hirshfeld_moment_muB": 0.0}, "RPBE": {"guest_Hirshfeld_moment_muB": 0.0}}, {"form": "in place of Al, 3.1 Å from the plane", "such_places_per_nm2": 0.86, "r²SCAN": {"site_without_the_guest": {"neighbours": "8 Ni at a mean 2.58 Å and 6 Al at a mean 2.85 Å", "Voronoi_volume_A3": 12.6}, "guest_to_neighbours_A": {"Al": [2.48, 2.49, 2.64, 2.71], "Ni": [2.59, 2.63, 2.63, 2.63, 2.66, 2.71, 2.87, 2.96]}, "guest_Voronoi_volume_A3": 13.2, "largest_move_of_the_host_A": 0.77, "guest_Bader_charge_e": -1.28, "guest_Hirshfeld_moment_muB": 0.0, "segregation_energy_eV": -0.76}}, {"form": "in place of Al, 1.2 Å from the plane", "such_places_per_nm2": 0.86, "r²SCAN": {"site_without_the_guest": {"neighbours": "6 Ni at a mean 2.48 Å, 4 Al at a mean 2.81 Å, 3 Si at a mean 3.03 Å and 1 C at a mean 3.08 Å", "Voronoi_volume_A3": 13.0}, "guest_off_that_site_A": 0.56, "guest_to_neighbours_A": {"Si": [2.41, 2.49, 2.92], "C": [2.45], "Ni": [2.6, 2.64, 2.65, 2.82, 2.83, 2.88], "Al": [2.7, 2.82, 2.83, 3.15]}, "guest_Voronoi_volume_A3": 13.5, "largest_move_of_the_host_A": 0.48, "guest_Bader_charge_e": -0.63, "guest_Hirshfeld_moment_muB": 0.0, "segregation_energy_eV": -0.7}}, {"form": "in place of Al, 1.2 Å from the plane", "such_places_per_nm2": 0.86, "r²SCAN": {"site_without_the_guest": {"neighbours": "6 Ni at a mean 2.50 Å, 2 Si at a mean 2.92 Å, 4 Al at a mean 2.82 Å and 2 C at a mean 3.49 Å", "Voronoi_volume_A3": 13.3}, "guest_to_neighbours_A": {"Si": [2.39], "Ni": [2.5, 2.56, 2.62, 2.62, 2.69, 2.71], "Al": [2.6, 2.65, 2.79, 3.01], "C": [2.98, 3.67]}, "guest_Voronoi_volume_A3": 13.4, "largest_move_of_the_host_A": 0.28, "guest_Bader_charge_e": -1.02, "guest_Hirshfeld_moment_muB": 0.0, "segregation_energy_eV": -0.69}}, {"form": "in place of Al, 0.6 Å from the plane", "such_places_per_nm2": 0.86, "r²SCAN": {"site_without_the_guest": {"neighbours": "6 Ni at a mean 2.49 Å, 4 Al at a mean 2.81 Å, 3 Si at a mean 3.08 Å and 3 C at a mean 3.58 Å", "Voronoi_volume_A3": 13.2}, "guest_off_that_site_A": 0.71, "guest_to_neighbours_A": {"Si": [2.37, 2.49, 2.94], "C": [2.4], "Ni": [2.48, 2.65, 2.72, 2.75, 2.88, 2.91], "Al": [2.7, 2.92, 3.15, 3.17]}, "guest_Voronoi_volume_A3": 13.6, "largest_move_of_the_host_A": 0.42, "guest_Bader_charge_e": -0.57, "guest_Hirshfeld_moment_muB": 0.0, "segregation_energy_eV": -0.67}}, {"form": "in place of Al, 3.2 Å from the plane", "such_places_per_nm2": 0.86, "r²SCAN": {"site_without_the_guest": {"neighbours": "7 Ni at a mean 2.47 Å and 6 Al at a mean 2.85 Å", "Voronoi_volume_A3": 12.2}, "guest_off_that_site_A": 0.43, "guest_to_neighbours_A": {"Al": [2.47, 2.49, 2.64, 2.68], "Ni": [2.59, 2.59, 2.62, 2.62, 2.7, 2.72, 2.88, 2.91]}, "guest_Voronoi_volume_A3": 13.1, "largest_move_of_the_host_A": 0.94, "guest_Bader_charge_e": -1.31, "guest_Hirshfeld_moment_muB": 0.0, "segregation_energy_eV": -0.57}}, {"form": "in place of Al, 1.2 Å from the plane (the roomiest site)", "such_places_per_nm2": 0.86, "r²SCAN": {"site_without_the_guest": {"neighbours": "6 Ni at a mean 2.53 Å, 1 Si at a mean 2.47 Å, 4 Al at a mean 2.86 Å and 3 C at a mean 3.55 Å", "Voronoi_volume_A3": 13.5}, "guest_to_neighbours_A": {"Si": [2.36], "Ni": [2.51, 2.52, 2.56, 2.6, 2.61, 2.64], "Al": [2.67, 2.8, 2.81, 2.86]}, "guest_Voronoi_volume_A3": 13.3, "largest_move_of_the_host_A": 0.18, "guest_Bader_charge_e": -0.97, "guest_Hirshfeld_moment_muB": 0.0, "segregation_energy_eV": -0.49}}, {"form": "in place of Al, 3.2 Å from the plane (the tightest site)", "such_places_per_nm2": 0.86, "r²SCAN": {"site_without_the_guest": {"neighbours": "8 Ni at a mean 2.46 Å and 6 Al at a mean 2.86 Å", "Voronoi_volume_A3": 11.5}, "guest_to_neighbours_A": {"Ni": [2.44, 2.48, 2.5, 2.53, 2.54, 2.56, 2.56, 2.57], "Al": [2.73, 2.79, 2.8, 2.83, 2.86, 2.87]}, "guest_Voronoi_volume_A3": 12.0, "largest_move_of_the_host_A": 0.11, "guest_Bader_charge_e": -0.68, "guest_Hirshfeld_moment_muB": 0.79, "segregation_energy_eV": 0.08}}], "lowest_form": {"segregation_energy_eV": {"r²SCAN": -0.82, "PBEsol": -0.78, "RPBE": -0.6}, "agreement": "The methods agree on the sign. In r²SCAN, PBEsol and RPBE the interface binds the guest. They span 0.22 eV, or 27% of the largest."}, "cohesion": {"method": "The cell is parted between its two materials by 13 Å of vacuum, with a dipole correction, and relaxed. The change in the work of separation is the guest's energy on the faces less that in its lowest form at the interface (Rice and Wang's measure), so a positive one strengthens it and a negative one embrittles it. This is ideal brittle parting, with no plasticity, and it matters only as far as the guest gathers there. r²SCAN relaxed 5 of the potential's forms on the faces. The two materials stay joined at the cell's second interface.", "lab_check": "This sort missed its lab check, of the sign of a guest's effect on adhesion. With the guest in the lowest form that counted on either face, r²SCAN (in some cases r²SCAN+rVV10) had the right sign in 12 of 13 cases where it lowers a measured adhesion, and in 6 of 11 where it raises one (3 of 11 before we found values on oxides' faces unsound, and stopped counting them). With the guest kept on the wire's face those were 9 of 13 and 9 of 11. Most of the measurements are loose, and a bare face can be far more reactive than a real one.", "doubts": ["Some of these results are doubtful; see the notes after them."], "with_the_guest_on_the_face_of_the_wire": {"form": "in place of Al, 2.0 Å beneath the outermost plane of the face of NiAl", "r²SCAN": {"site_without_the_guest": {"neighbours": "8 Ni at a mean 2.46 Å and 6 Al at a mean 2.88 Å", "Voronoi_volume_A3": 11.6}, "guest_to_neighbours_A": {"Ni": [2.46, 2.46, 2.56, 2.56, 2.56, 2.56, 2.57, 2.58], "Al": [2.75, 2.75, 2.78, 2.81, 2.86, 2.89]}, "guest_Voronoi_volume_A3": 12.1, "largest_move_of_the_host_A": 0.15, "guest_Bader_charge_e": -0.78, "guest_Hirshfeld_moment_muB": 0.0, "change_in_work_function_eV": 0.0, "segregation_energy_eV": -0.18}, "PBEsol": {"guest_Hirshfeld_moment_muB": 0.0}, "RPBE": {"guest_Hirshfeld_moment_muB": 0.0}, "change_in_work_of_separation_eV_per_guest": {"r²SCAN": 0.64, "PBEsol": 0.61, "RPBE": 0.44}, "at_this_coverage": {"r²SCAN": {"J_m2": 0.09, "percent_of_the_clean_work": 2.9}}, "agreement": "The methods agree on the sign. In r²SCAN, PBEsol and RPBE it raises the work of separation of the interface. They span 0.20 eV, or 31% of the largest."}, "with_the_guest_on_the_face_of_the_other_material": {"form": "1.5 Å beyond the outermost plane of the face of SiC, with one Al site left empty on the other face", "r²SCAN": {"site_without_the_guest": {"neighbours": "6 Ni at a mean 2.51 Å and 4 Al at a mean 2.89 Å"}, "guest_to_neighbours_A": {"C": [2.21], "Si": [2.31, 2.32, 2.32]}, "largest_move_of_the_host_A": 0.15, "guest_Bader_charge_e": -0.82, "guest_Hirshfeld_moment_muB": 0.47, "change_in_work_function_eV": -0.76, "segregation_energy_eV": 0.63}, "PBEsol": {"guest_Hirshfeld_moment_muB": 0.43}, "RPBE": {"guest_Hirshfeld_moment_muB": 0.45}, "change_in_work_of_separation_eV_per_guest": {"r²SCAN": 1.45, "PBEsol": 1.54, "RPBE": 0.87}, "at_this_coverage": {"r²SCAN": {"J_m2": 0.2, "percent_of_the_clean_work": 6.6}}, "agreement": "The methods agree on the sign. In r²SCAN, PBEsol and RPBE it raises the work of this parting, which isn't the easiest. They span 0.67 eV, or 44% of the largest."}, "notes_on_the_results": {"doubts": ["In r²SCAN, PBEsol and RPBE, on the faces, the cell without the guest is magnetic, and the guest can change its moments."]}}, "structure": {"about": "The lowest form at the interface, relaxed in r²SCAN, in Å, from the guest outwards. The interface is normal to z.", "cell": [[0.0, 8.099, 0.0], [-14.318, 0.0, 0.0], [-0.861, 0.556, 22.527]], "atoms": "Ru 0.00 0.00 0.00; Si 1.48 0.19 1.84; C -0.26 -0.43 2.36; Ni -1.12 -2.12 -0.61; Si -1.64 0.75 1.85; Al -2.57 0.01 -0.56; Ni -1.50 2.29 0.06; Ni 1.77 -2.08 -0.50; Ni 1.81 2.11 0.07; Ni -1.13 -0.11 -2.55; Al 0.20 1.87 -2.11; Si -0.65 -2.17 1.70; Ni 1.61 -0.07 -2.52; Al 2.97 0.03 -0.54; Al 0.29 -2.05 -2.51; Si 0.40 3.04 1.86; C 1.79 1.92 2.46; C -1.29 2.47 2.50; C 2.79 -0.98 2.47; Si 2.40 -2.68 1.74; Al 0.28 -4.05 -0.53; Al -2.60 2.03 -2.42; C -3.34 0.14 2.41; C 0.72 -3.29 2.42; Al -2.63 -2.05 -2.57; C -2.33 -2.74 2.42; Si -0.28 -0.40 4.32; Al 3.01 2.03 -2.48; Si -3.73 -1.62 1.73; Al 3.11 -2.02 -2.53; Ni -4.04 -1.90 -0.57; Al 0.27 -0.01 -4.58; Ni -4.18 1.96 -0.49; Si 3.51 2.48 1.76; Ni -4.03 0.02 -2.56; Al -2.74 -3.93 -0.61; Si -2.69 3.58 1.87; Si 4.51 -0.49 1.81; Ni 4.55 -1.88 -0.31; Ni -1.14 -4.09 -2.51; Ni -1.13 2.01 -4.38; Ni 4.44 2.12 -0.54; Si 1.77 1.92 4.35; Ni 1.64 -4.07 -2.58; Al 3.10 -4.00 -0.57; Ni -1.16 -2.05 -4.54; Ni 4.43 0.06 -2.56; C 0.06 1.33 4.95; Ni 1.62 2.02 -4.44; Si -4.69 1.33 1.76; Al -2.58 0.00 -4.52; Si -1.32 2.49 4.39; Si 2.79 -0.98 4.35; C 1.07 -1.55 4.94; Ni 1.68 -2.05 -4.58; C -1.98 -0.98 4.93; Si -3.36 0.17 4.32; Si 0.72 -3.29 4.32; Al 3.06 0.00 -4.60; Al -5.54 0.04 -0.56; C 4.86 1.30 2.39; Si -2.34 -2.72 4.32; C -4.38 3.04 2.50; C 3.13 0.77 4.95; C 3.78 -3.86 2.42; Al 5.90 0.08 -0.59; Al 0.23 -4.07 -4.57; C -3.02 1.90 4.99; Ni -4.13 -4.05 -2.54; C -5.39 -2.15 2.50; C -0.97 -3.86 4.96; Ni -4.05 2.00 -4.50; Al -5.55 -1.99 -2.52; Al -5.54 2.04 -2.53; Ni -4.08 -2.01 -4.53; C 2.09 3.67 4.95; Ni 4.48 -4.05 -2.60; C 5.87 -1.57 2.52; Si 4.84 1.33 4.31; Si 5.48 -3.26 1.83; Al -2.62 -4.08 -4.53; Ni -1.17 -0.03 -6.57; Al 5.90 -1.98 -2.51; Ni 4.48 2.03 -4.60; Ni 4.50 -2.04 -4.57; Al 5.88 2.05 -2.59; C 4.15 -2.13 4.97; Al -5.56 -3.98 -0.56; Al 3.08 -4.07 -4.60; Al 0.23 2.01 -6.57; C -6.40 0.73 2.41; Ni 1.68 -0.02 -6.68; Al 0.26 -2.02 -6.60; Si -4.39 3.06 4.38; Si 3.79 -3.87 4.32; Si 0.04 1.34 6.86; Si 6.57 1.90 1.71; Si -6.76 -1.06 1.79; Si 1.07 -1.54 6.85; C -5.05 -0.39 4.98; Al 5.91 -3.97 -0.59; Al -5.52 0.00 -4.54; Si -5.75 -3.88 1.88; Si -1.99 -0.97 6.85; C -4.03 -3.29 4.98; Ni -6.97 -1.85 -0.46; Si -5.40 -2.14 4.37; Al -2.59 2.03 -6.52; Al -2.61 -2.04 -6.53; Ni -7.11 2.06 -0.57; Ni -6.99 0.06 -2.59; Al 5.90 0.00 -4.60; Si 5.86 -1.56 4.38; Si 3.11 0.77 6.84; Al 3.05 2.01 -6.62; C 1.41 0.20 7.47; Al 3.12 -2.03 -6.64; Ni -4.04 -0.01 -6.48; C -1.66 0.76 7.51; Si -3.02 1.91 6.90; Si -6.42 0.75 4.32; C 5.16 3.07 4.95; C -0.63 -2.11 7.47; Ni -1.18 -4.04 -6.58; Si -0.98 -3.86 6.86; Ni 1.67 -4.05 -6.61; C 6.20 0.19 4.97; Si 2.09 3.67 6.83; C 0.39 3.09 7.44; Ni 4.51 0.01 -6.69; C 6.85 3.64 2.45; Al -5.51 -4.05 -4.57; C -6.09 2.49 4.98; Si 4.14 -2.13 6.86; C 2.44 -2.69 7.45; Ni -6.99 -4.03 -2.55; C -3.70 -1.53 7.48; Al 5.94 -4.04 -4.60; Si -5.07 -0.38 6.87; Ni -6.97 -2.00 -4.54; Ni -6.96 2.02 -4.57; C 3.45 2.51 7.45; Si -4.04 -3.29 6.87; Al 0.22 0.04 -8.65; C 4.47 -0.37 7.47; Ni -4.04 -4.06 -6.59; C -2.68 3.67 7.49; Al -5.47 2.02 -6.56; Al -5.50 -2.05 -6.56; Al -2.63 0.02 -8.49; Ni -1.19 -1.98 -8.58; Si 6.86 3.64 4.35; Ni -1.24 2.06 -8.65; Ni 4.52 -4.08 -6.62; C -4.73 1.35 7.55; Ni 1.70 -2.02 -8.67; Ni 1.62 2.04 -8.70; C -7.10 -2.72 4.99; Si 5.15 3.08 6.84; Al 5.95 2.00 -6.62; Al 5.96 -2.04 -6.62; Si 6.18 0.19 6.86; Al 3.12 -0.01 -8.75; Si 1.42 0.19 9.38; Al 0.22 -4.02 -8.61; Si -6.09 2.50 6.89; Si -1.64 0.77 9.44; Si -0.62 -2.14 9.37; Ni -4.01 -2.03 -8.57; Ni -4.06 2.00 -8.62; C 5.51 -3.29 7.47; Si 0.40 3.11 9.33; Al -2.63 -4.04 -8.60; Ni 7.38 0.01 -6.58; Ni 4.52 1.99 -8.66; Al 3.11 -4.06 -8.64; Si 2.44 -2.72 9.36; C -0.27 -0.38 10.06; Ni 4.61 -2.06 -8.74; Al -5.44 -0.04 -8.50; C 6.51 1.93 7.50; C -6.76 -0.96 7.50; Si -3.71 -1.54 9.36; C -5.74 -3.86 7.50; Si -7.11 -2.71 6.88; Si 3.43 2.53 9.34; C 1.74 1.94 9.97; C -1.29 2.53 9.93; Si 4.46 -0.37 9.36; C 2.78 -0.95 9.96; Si -2.65 3.70 9.39; C 0.74 -3.27 9.95; Al 6.02 -0.05 -8.68; Ni -1.40 0.04 -10.51; C -2.34 -2.66 10.01; C -3.36 0.18 10.12; Si -4.74 1.34 9.48; Ni 7.40 -4.09 -6.61; Al 0.25 -1.91 -10.61; Ni 1.56 0.08 -10.72; Al 0.11 2.12 -10.66; Al -5.43 -4.10 -8.61; Al -2.59 -1.99 -10.60; Al -2.67 2.07 -10.63; Ni -4.01 -0.02 -10.43; C 4.78 1.39 10.03; Al 6.01 -4.11 -8.62; Al 3.03 2.06 -10.68; Ni -1.23 -3.86 -10.55; Al 3.18 -2.06 -10.67; Si 5.48 -3.29 9.38; Ni 1.63 -3.96 -10.56; C -4.37 3.13 10.05; C 3.79 4.25 9.96; Ni 7.45 1.94 -8.62; Si 6.49 1.93 9.39; C 5.81 -1.53 9.91; C -5.41 -2.11 10.04; Ni 7.48 -2.09 -8.67; Si -6.81 -0.94 9.39; Ni 4.73 -0.12 -10.73; Si -5.77 4.26 9.39; C -6.47 0.81 10.08; Al -5.35 -2.15 -10.59; Ni -4.02 -4.07 -10.73; Al -5.44 1.96 -10.75; Ni 4.61 -4.19 -10.56; Al 5.99 1.91 -10.69; Ni -6.61 -0.09 -10.54; Al 6.15 -2.17 -10.68; C -7.45 3.67 10.02; Ni 7.49 -4.27 -10.54"}, "run_times": ["relaxations with the learned potential PET-MAD, which propose the guest's sites, 3 runs (128 to 232 atoms): 64 to 522 s each on 16 vCPUs (AMD EPYC).", "r²SCAN relaxation, 18 runs (128 to 232 atoms): 86 to 645 s each on 8 vCPUs (AMD EPYC, AMD EPYC 9755, Intel Xeon, Intel Xeon 6975P-C).", "r²SCAN single point, with a search for lower electronic states, in the DFT code, 3 runs (128 to 232 atoms): 30 to 196 s each on one H200.", "r²SCAN single point, with a search for lower electronic states, in the DFT code, 2 runs (128 to 232 atoms): 396 to 763 s each on 16 vCPUs (AMD EPYC).", "PBEsol stresses of the perfect crystal, for its lattice, in the DFT code (2 atoms): 5 s on 16 vCPUs (AMD EPYC).", "PBEsol single point, with a search for lower electronic states, in the DFT code (128 atoms): 116 s on 16 vCPUs (AMD EPYC).", "PBEsol single point, with a search for lower electronic states, in the DFT code, 3 runs (128 to 232 atoms): 18 to 26 s each on one H200.", "RPBE stresses of the perfect crystal, for its lattice, in the DFT code (2 atoms): 7 s on 16 vCPUs (AMD EPYC).", "RPBE single point, with a search for lower electronic states, in the DFT code (128 atoms): 207 s on 16 vCPUs (AMD EPYC 9755).", "RPBE single point, with a search for lower electronic states, in the DFT code, 3 runs (128 to 232 atoms): 18 to 26 s each on one H200.", "r²SCAN single point, with a search for lower electronic states, in the DFT code, 15 runs (232 atoms): 44 to 202 s each on one H100.", "r²SCAN relaxation, 10 runs (232 atoms): 20 to 67 s each on one H100.", "PBEsol single point, with a search for lower electronic states, in the DFT code, 4 runs (232 atoms): 25 to 89 s each on one H100.", "RPBE single point, with a search for lower electronic states, in the DFT code, 4 runs (232 atoms): 28 to 81 s each on one H100.", "r²SCAN relaxation, 2 runs (232 atoms): 18 to 28 s each on one H200."]}